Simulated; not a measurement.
{"kind": "a ferroelectric domain wall's energy and its barrier to moving", "material": "HfO₂", "phase": "the polar orthorhombic phase (Pca2₁), with its long axis a, its polar and spacer layers of oxygen stacked along b, and its polar axis c. Its non-polar parent is taken as the cubic fluorite", "condition": "a bulk crystal strained across its polar axis, by +1.5% along a and 0% along b, with c relaxed, as in a film", "wall": "180° wall on (010), with the tetragonal pattern kept and the polar layers shifted by half a cell", "domains": "B is A under the operation (a,−b,−c) about a cation's site of the cubic fluorite. The tetragonal pattern is the oxygen columns' alternating shift along a.", "route": "As the wall moves, each oxygen stays within its own tetrahedron of cations.", "method": "Plane-wave PAW DFT at 0 K, with no applied field and no zero-point energy, in our DFT code, whose builds are named with the runs below. The main method is r²SCAN+rVV10, on whose forces the structures were relaxed. The periodic cell has 132 sites and two walls, and is 55 Å long. Its first two vectors are the single domain's, and its third was free, under that domain's own stress, so that the energies are enthalpies. The two domains were joined at a plane and relaxed, from 1 start. The learned potential PET-MAD then relaxed 15 shaken or shifted copies of one wall, and DFT tried 1 of the other forms that it found. The step is a climbing elastic band of 7 images, on which one wall moves by 5.02 Å to its next like place, everywhere at once. PET-MAD relaxed 6 starting paths, and DFT 2 of them, with steps that the potential proposed. For those starts and steps, a rough term for long-range electric fields was added to the potential. All that was done again in r²SCAN and PBEsol, each from its own relaxed crystal. The values in LDA and HSE06 are single points on the main method's structures, stretched to each one's own lattice, which tend to agree better than separate relaxations would. Our DFT code's energies are on a 4×4×1 k-mesh through Γ, where the relaxations had it shifted, at a cutoff of 540 eV (510 in HSE06). Its search for lower electronic states was on for each of those points, which were closed shells, without spin. A real wall moves far more easily, by small nuclei and with the help of heat.", "numerical_checks": "In a few early wurtzites and PbTiO₃, VASP's wall energies and barriers on the same structures lay within 3% of these. In 19 walls a search three times as wide changed no energy by over 0.1%, and lowered no barrier by over 3.4 mJ/m² (7%). In short cells of 17 wurtzites and PbTiO₃ the RPA's wall energies lay 3 to 14% over r²SCAN's, and its barriers within 9%. In AgI, CuI and CuBr its energies were 25 to 290% higher, and its barriers up to 41%. In nine fluorites its energies lay within 3%, but for the Pbca wall's, which were about 10 mJ/m² (35 to 71%) lower, and its barriers were up to 54% higher. In longer cells GaN's values moved by under 1%, and the energy and barrier of PbTiO₃'s 90° wall by 1.5 and 11%.", "series": ["The 180° wall on (010), with the tetragonal pattern kept and the polar layers shifted by half a cell, moving so that each oxygen stays within its own tetrahedron of cations, in bulk HfO₂ that is strained across its polar axis, changing the strain along a"], "lab_check": "No measured wall energy, barrier or binding energy was found for HfO₂ or ZrO₂, so these values are unchecked. Of the first twelve 180° walls calculated in Hf₀.₅Zr₀.₅O₂, the main method's lowest is the one that is locally Pbca, which is the one that has been imaged (PMC8814215). That is a weak test, since earlier calculations agree. A preprint's line scans find more La at two of HfO₂'s walls than in the domains (arXiv:2603.15041), and our mark, set beforehand, was that La paired with a vacancy binds by over 0.05 eV at more than half of the walls. It does so at four of the six that were calculated, one of them by only 0.07 eV, and the other two give no binding, since the vacancy hops. That too is weak, as it tests only a sign, and our rule for telling a hop was settled after those runs.", "wall_energy_mJ_per_m2": {"r²SCAN+rVV10": 386.1, "r²SCAN": 332.4, "PBEsol": 361.0, "LDA": 410.5, "HSE06": 328.4}, "barrier_to_one_step_mJ_per_m2": {"r²SCAN+rVV10": 26.0, "r²SCAN": 23.0, "PBEsol": 25.5, "LDA": 56.5}, "frame": "The wall lies in the xy plane, with the domain A above it and B below, and a step moves it upwards, so that B grows. From the non-polar parent, A's cations are shifted against its anions towards +x, and B's towards −x, and at a 90° wall both towards +z as well. A row is a line of atoms along x.", "in_r²SCAN+rVV10": {"single_domain": {"lattice_Å": {"a": 5.31, "b": 5.018, "c": 5.023}, "tensile_stress_GPa": {"a": 5.3, "b": 1.7, "c": 0.0}, "change_of_polarisation_as_the_wall_passes_by_Berry_phases_µC_per_cm2": 102.2}, "expansion_across_the_wall_pm": 10, "offset_of_A's_cation_lattice_from_B's_along_x_and_y_pm": [-7, 0], "rows_across_the_wall": {"columns": "element, height above the wall (Å), shift along x (Å) from the middle of its four cations in the cubic parent", "rows": ["O -8.8 0.552", "O -8.8 0.557", "O -6.3 -0.003", "O -6.3 -0.001", "O -3.8 0.461", "O -3.8 0.500", "O -1.3 0.003", "O -1.3 -0.066", "O 1.3 -0.002", "O 1.3 0.066", "O 3.8 -0.460", "O 3.8 -0.500", "O 6.3 0.002", "O 6.3 0.002", "O 8.8 -0.553", "O 8.8 -0.558"]}, "bonds_and_charges": {"about": "An ion's neighbours are the counter-ions within 1.27 times the mean of its three shortest bonds.", "in_a_domain": {"Hf": {"ions_by_number_of_neighbours": {"7": 4}, "shortest_mean_longest_bond_Å": [2.03, 2.151, 2.262], "least_and_most_Bader_charge": [2.73, 2.73]}, "O": {"least_and_most_Bader_charge": [-1.37, -1.36]}}, "within_2.9_Å_of_the_wall": {"Hf": {"ions_by_number_of_neighbours": {"7": 4, "8": 2}, "shortest_mean_longest_bond_Å": [2.026, 2.189, 2.44], "least_and_most_Bader_charge": [2.73, 2.74]}, "O": {"least_and_most_Bader_charge": [-1.38, -1.36]}}, "the_same_at_the_top_of_the_step": {"O": {"least_and_most_Bader_charge": [-1.38, -1.35]}, "Hf": {"ions_by_number_of_neighbours": {"6": 2, "7": 2}, "shortest_mean_longest_bond_Å": [2.017, 2.134, 2.368], "least_and_most_Bader_charge": [2.74, 2.74]}}}, "step": {"wall's_area_in_the_cell_Å2": 26.7, "images'_energies_meV": [0, 9, 29, 43, 43, 26, 43, 22, 0], "share_of_the_step's_dipole_by_formal_charges": [0.0, 0.07, 0.16, 0.24, 0.28, 0.52, 0.71, 0.87, 1.0], "furthest_move": "O, by 0.72 Å", "order": "The cell's 4 moving rows go partly out of step."}}, "in_r²SCAN": {"lattice_Å": {"a": 5.325, "b": 5.03, "c": 5.04}, "tensile_stress_GPa": {"a": 5.0, "b": 1.5, "c": 0.0}, "change_of_polarisation_as_the_wall_passes_by_Berry_phases_µC_per_cm2": 97.2}, "in_PBEsol": {"lattice_Å": {"a": 5.307, "b": 5.018, "c": 5.02}, "tensile_stress_GPa": {"a": 5.1, "b": 1.6, "c": 0.0}, "change_of_polarisation_as_the_wall_passes_by_Berry_phases_µC_per_cm2": 102.9}, "band_edges": {"about": "On the k-mesh, with the potentials lined up in the middles of the domains.", "r²SCAN+rVV10": {"gap_of_a_single_domain_eV": 4.983, "gap_of_the_cell_with_walls_eV": 4.944, "shifts_of_its_valence_and_conduction_edges_eV": [0.05, 0.01]}, "HSE06": {"gap_of_a_single_domain_eV": 6.112, "gap_of_the_cell_with_walls_eV": 6.071, "shifts_of_its_valence_and_conduction_edges_eV": [0.06, 0.01]}}, "structure_in_r²SCAN+rVV10": {"about": "The atoms within 5.5 Å of the plane where the domains were joined, in Å.", "cell": [[5.023, 0.0, 0.0], [0.0, 5.31, 0.0], [-0.001, 0.0, 55.392]], "atoms": ["Hf 0.032 0.163 -5.132", "Hf 2.543 2.491 -5.132", "O 1.772 0.756 -4.087", "O 4.284 1.898 -4.087", "O 1.812 3.393 -3.490", "O 4.323 4.571 -3.490", "Hf 0.080 2.800 -2.469", "Hf 2.592 -0.146 -2.469", "O 1.300 1.559 -1.302", "O 3.811 1.096 -1.302", "O 1.232 4.263 -1.211", "O 3.743 3.701 -1.211", "Hf 0.004 0.069 0.009", "Hf 2.515 2.585 0.008", "O 1.219 1.095 1.319", "O 3.730 1.559 1.319", "O 1.287 3.700 1.229", "O 3.798 4.264 1.229", "Hf -0.073 2.800 2.486", "Hf 2.439 -0.147 2.486", "O 0.747 1.898 4.104", "O 3.259 0.756 4.104", "O 0.707 4.570 3.508", "O 3.219 3.393 3.508", "Hf -0.024 0.163 5.150", "Hf 2.487 2.491 5.150"]}, "run_times": ["r²SCAN+rVV10 relaxation of the unit cell in our DFT code, with starts or steps proposed by the learned potential PET-MAD, and its Berry phases, 2 runs (12 atoms): 73 to 93 s each on 8 vCPUs (AMD EPYC).", "r²SCAN+rVV10 relaxations and elastic bands of a clean wall in our DFT code, with starts or steps proposed by the learned potential PET-MAD and a rough term for long-range fields (132 atoms): 6,092 s on 16 vCPUs (AMD EPYC).", "r²SCAN+rVV10 single points in our DFT code, with a search for lower electronic states (132 atoms): 1,280 s on 16 vCPUs (AMD EPYC).", "LDA relaxation of the unit cell in our DFT code, with starts or steps proposed by the learned potential PET-MAD, and its Berry phases, 2 runs (12 atoms): 55 to 76 s each on 8 vCPUs (AMD EPYC, Intel Xeon).", "LDA single points in our DFT code, with a search for lower electronic states (132 atoms): 458 s on 16 vCPUs (Intel Xeon).", "HSE06 relaxation of the unit cell in our DFT code, with starts or steps proposed by the learned potential PET-MAD, 2 runs (12 atoms): 63 to 88 s each on 8 vCPUs (AMD EPYC, Intel Xeon).", "HSE06 single points in our DFT code, with a search for lower electronic states (132 atoms): 171 s on one H100.", "r²SCAN relaxation of the unit cell in our DFT code, with starts or steps proposed by the learned potential PET-MAD, and its Berry phases, 2 runs (12 atoms): 61 to 126 s each on 8 vCPUs (AMD EPYC, Intel Xeon).", "r²SCAN relaxations and elastic bands of a clean wall in our DFT code, with starts or steps proposed by the learned potential PET-MAD and a rough term for long-range fields (132 atoms): 5,167 s on 16 vCPUs (Intel Xeon).", "r²SCAN single points in our DFT code, with a search for lower electronic states (132 atoms): 2,682 s on 16 vCPUs (Intel Xeon).", "PBEsol relaxation of the unit cell in our DFT code, with starts or steps proposed by the learned potential PET-MAD, and its Berry phases, 2 runs (12 atoms): 63 to 94 s each on 8 vCPUs (AMD EPYC).", "PBEsol relaxations and elastic bands of a clean wall in our DFT code, with starts or steps proposed by the learned potential PET-MAD and a rough term for long-range fields (132 atoms): 16,876 s on 16 vCPUs (Intel Xeon).", "PBEsol single points in our DFT code, with a search for lower electronic states (132 atoms): 462 s on 16 vCPUs (Intel Xeon)."]}